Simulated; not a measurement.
{"formula": "Sc2S3", "space_group": "C2/m", "property": "quasiparticle band gap", "method": {"name": "G₀W₀ from r²SCAN, without phonons or spin–orbit coupling", "program": "dft", "known_error": "In our tests on 44 semiconductors without heavy atoms, none an oxide, G₀W₀ from r²SCAN missed the measured band gap by 0.15 eV on average, and was more often too wide."}, "notes": ["Excitons absorb light below this gap: by some tens of meV in a covalent semiconductor, by up to several tenths of an eV in an oxide, and by 1 to 4 eV where molecular ions or separate groups, such as NO₂⁻ or VO₄³⁻, hold them.", "The DFT code gives the quasiparticle levels, and our own scripts extrapolate them in plane waves and k-points and interpolate them onto a denser mesh of k-points.", "Coordinates of k are in the reciprocal axes of the conventional cell."], "values": {"band_gap_eV": 2.43, "gap_type": "indirect", "valence_top_at": "Γ", "conduction_bottom_at": "zone-boundary point k = (0, 1, 0)", "least_direct_gap_eV": 2.95, "least_direct_gap_at": "zone-boundary point k = (0, 1, 0)", "numerical_error_eV": 0.06, "quasiparticle_weight_at_valence_top": 0.76, "quasiparticle_weight_at_conduction_bottom": 0.76, "gap_between_the_same_states_in_r²SCAN_eV": 1.31, "gap_between_the_same_states_with_bare_exchange_eV": 9.1}, "measured": ["Measured on Sc2S3 (Fddd): band gap 2.8 eV.", "Measured on Sc2S3 (Fddd): band gap 2.53 eV (powder, diffuse reflection spectroscopy).", "Measured on Sc2S3 (Fddd): optical gap 2.53 eV (at an unstated temperature, by diffuse reflectance, on a powder)."], "structure": {"cell": {"a": 6.404, "b": 11.076, "c": 6.37, "beta": 109.55}, "sites": [["Sc", "2a", 0, 0, 0], ["Sc", "2d", 0, 0.5, 0.5], ["Sc", "4g", 0, 0.3328, 0], ["S", "4i", 0.2622, 0, 0.7556], ["S", "8j", 0.2487, 0.338, 0.7595]], "relaxed_in": "r²SCAN", "starting_structure": "a calculated one from the Materials Project"}, "ground_state": {"method": "r²SCAN", "program": "dft", "energy_above_hull_meV_per_atom": 0, "band_gap_eV": 1.31, "magnetic_order": "none"}, "notes_on_the_results": {"notes": ["On 80 k-points, with the screening and the empty bands cut off at 100 eV, G₀W₀'s gap is an unconverged 2.37 eV. Extrapolating the mesh, from 48 and 80 points, changes that by +0.01 eV. Extrapolating the basis, by runs with harder PAW files and cutoffs of up to 260 eV on a coarser mesh, and by a remainder that is fitted to higher cutoffs in small cells, changes it by +0.05 eV. The numerical error is about ±0.06 eV, mostly from the basis."]}, "run_times": {"this_property": ["G₀W₀@r²SCAN quasiparticle energies with their ground state, 3 runs (10 atoms): from 15 s (3 k-points, 2,067 bands, 260 eV screening cutoff) to 29 s (80 k-points, 523 bands, 100 eV screening cutoff) on 16 vCPUs (AMD EPYC), summing to 68 s.", "G₀W₀@r²SCAN quasiparticle energies with their ground state, 3 runs (10 atoms, 3 k-points): from 7 s (523 bands, 100 eV screening cutoff) to 15 s (1,065 bands, 165 eV screening cutoff) on 4 vCPUs (AMD EPYC), summing to 32 s.", "r²SCAN single point with band energies (10 atoms, 36 k-points, bands at 40 k-points): 10 s on 4 vCPUs (AMD EPYC).", "Together these used 21 vCPU-minutes."]}}